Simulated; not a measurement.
{"formula": "Zn(O2)F2", "space_group": "P2/c", "property": "Bader charges", "method": {"name": "r²SCAN+rVV10, with Bader's analysis of the density", "program": "our DFT code", "known_error": "In our tests on over 100 crystals, our DFT code's and VASP's mean charges of an element differed by 0.01 e in the median, and by about 0.3 e at most, in perchlorates, where our DFT code's match a calculation with all the electrons."}, "notes": ["A Bader charge is not an oxidation state: in a salt it's usually smaller, and in an alloy it also counts how the atoms share the space.", "Our own script averages the atoms' charges, and gives any maximum of the density on a bond between two like atoms of a non-metal or metalloid to those atoms.", "The remaining notes are on the crystal's structure and ground state.", "A non-collinear magnetic order, of which none was calculated, may be lower.", "Where the moments lie on non-metals, the gap in r²SCAN+rVV10 can be far narrower than a hybrid functional's.", "r²SCAN+rVV10 can choose the wrong magnetic order, or give one to a crystal that really has none."], "structure": {"cell": {"a": 8.045, "b": 3.092, "c": 5.378, "beta": 90.67}, "sites": [["Zn", "2e", 0, 0.2492, 0.25], ["O", "4g", 0.425, 0.1895, 0.248], ["F", "4g", 0.121, 0.2509, 0.9189]], "relaxed_in": "r²SCAN+rVV10", "starting_structure": "a calculated one from the Alexandria database"}, "values": {"mean_charges_e": {"Zn": 1.5, "O": 0.0, "F": -0.75}, "mean_basin_volumes_Å3": {"Zn": 8.8, "O": 15.0, "F": 14.0}}, "ground_state": {"method": "r²SCAN+rVV10", "program": "our DFT code", "energy_above_hull_meV_per_atom": 60, "magnetic_order": "antiferromagnetic"}, "notes_on_the_results": {"notes": ["The remaining notes are on the crystal's structure and ground state.", "The crystal's relaxation began in space group P-3m1 with 5 atoms in the primitive cell, and didn't keep that symmetry."]}, "run_times": {"this_property": ["Our DFT code, r²SCAN+rVV10 single point with Bader charges (20 atoms, 144 k-points, spin-polarised): 34 s on 16 vCPUs (AMD EPYC)."]}}